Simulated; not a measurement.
{"formula": "In4AsP3", "space_group": "P-43m", "property": "point defect", "of": {"defect": "S on P's site"}, "method": {"name": "DD-RSH-CAM supercell at one k-point, with the atoms relaxed from where r²SCAN+rVV10 left them after a search in PBEsol, and corrected for its size, with r²SCAN+rVV10's changes of energy in a larger supercell of 96 atoms", "program": "VASP 6.6.1, with our DFT code for the band gap and the permittivities, and pydefect 0.10.1 for the correction", "known_error": "Seventeen donors' levels were 0.19 eV from measured ones on average, but the six deeper than 0.1 eV were 0.4 off and the worst 1.7; those tests had no larger supercell and no relaxation in the hybrid."}, "notes": ["Charges from +3 to −1 were calculated, in a supercell of 48 atoms whose images lie 10.3 Å apart. There, at one mean-value k-point, away from Γ, VASP relaxed 14 defect structures with PBEsol, and then, with r²SCAN+rVV10, the best at each charge that the defect held. A relaxation stops, often at its first step in the second functional, once it is predicted to gain under 4 meV more in the first or 8 meV in the second, and that gain is counted. One that runs out of steps may have up to 50 meV left. The size correction (after Kumagai and Oba) uses a static permittivity of 13.1.", "A DX centre isn't ruled out, since the search has missed that deep state of charge −1 in other such donors. Only the nearest neighbours are listed, so longer bonds may be left out.", "A shallow level's depth isn't the hybrid's own, since the model takes its mass and permittivity from the study in r²SCAN."], "caution": "The crystal's structure or ground state is in some doubt; see the notes after the results.", "values": {"host_band_gap_eV": 1.18, "stable_charges": [1, 0], "further_charges_may_be_stable": true, "transition_levels": [{"charges": "+1/0", "above_valence_band_eV": 1.18, "below_conduction_band_eV": 0.0, "kind": "shallow donor"}]}, "structure": {"cell": {"a": 5.934}, "sites": [["In", "4e", 0.2539, 0.2539, 0.2539], ["As", "1a", 0, 0, 0], ["P", "3c", 0, 0.5, 0.5]], "relaxed_in": "r²SCAN+rVV10", "starting_structure": "an ordered model of a disordered alloy, made by putting other elements into a structure from the Materials Project or the Crystallography Open Database and relaxing it with the learned potential PET-OMat"}, "ground_state": {"method": "r²SCAN+rVV10", "program": "our DFT code", "energy_above_hull_meV_per_atom": 4, "magnetic_order": "none"}, "notes_on_the_results": {"notes": ["VASP then relaxed the perfect cell and four of the defect's structures in DD-RSH-CAM, on the same lattice but without dispersion forces. The perfect cell's atoms hardly moved. The valence-band top is the perfect cell's highest level, moved by r²SCAN's step from its k-point to the true top, and the gap of 1.2 eV is DD-RSH-CAM's by our DFT code. DD-RSH-CAM's share of exact exchange falls from 100% at short range to 10% at long range, which is the inverse of the crystal's electronic permittivity, and is half way between at 0.4 Å.", "With r²SCAN+rVV10, VASP also relaxed the states that are stable or nearly so in a larger supercell, of 96 atoms whose images lie 14.5 Å apart, and corrected them likewise. That changed their energies by 0.00 eV at +1. DD-RSH-CAM wasn't run in that cell, and its energies at those charges are given the same changes.", "As the Fermi level rises through the gap, the defect's charge goes from +1 to 0. (+1/0) is shallow: no deeper state of its electron was found, and a hydrogen-like model with a calculated band mass of 0.083 free-electron masses binds it by under 0.01 eV. No negative state was found to be stable in the gap.", "Counting from the valence-band top, the study from r²SCAN+rVV10's energies, in HSE06's gap of 1.1 eV, has (+1/0) shallow, under 0.01 eV from the conduction-band bottom by a hydrogen-like model.", "At a charge of +1, it has 4 In at 2.64 Å, where P had 4 In at 2.56 Å.", "The defect's own relaxation in DD-RSH-CAM gained 0.01 eV at +3, 0.00 eV at +1, 0.00 eV at 0 and 0.01 eV at −1.", "The remaining notes are on the crystal's structure and ground state.", "At its size, the gap in r²SCAN+rVV10 is typically 20 to 40% too narrow, by our tests, and can be under half the real one."]}, "run_times": {"this_property": ["Our DFT code, r²SCAN DFPT permittivity and Born charges with their ground state (8 atoms, 108 k-points, 108-point k-mesh for the density and further k-points of its own for the field's response): 52 s on 4 vCPUs (AMD EPYC).", "Our DFT code, RPA@r²SCAN dielectric matrix at one q-point with its ground state (8 atoms, 4 k-points, 872 empty bands, 150 eV screening cutoff): 10 s on 16 vCPUs (AMD EPYC).", "Our DFT code, DD-RSH-CAM single point (8 atoms, 5×5×5 k-mesh): 33 s on 16 vCPUs (AMD EPYC).", "Our DFT code, r²SCAN single point, 2 runs (8 atoms): 5 s (54 k-points) and 9 s (256 k-points) on 4 vCPUs (AMD EPYC).", "Our DFT code, r²SCAN single point with band energies, 3 runs (8 atoms): from 7 s (108 k-points, bands at 3 k-points) to 14 s (108 k-points, bands at 51 k-points) on 4 vCPUs (AMD EPYC), summing to 28 s.", "Our DFT code, HSE06 single point (8 atoms, 5×5×5 k-mesh): 20 s on 16 vCPUs (AMD EPYC).", "Our DFT code, r²SCAN DFPT Γ-point phonons, permittivity and Born charges with their ground state (8 atoms, 108 k-points, 108-point k-mesh for the density and further k-points of its own for the field's response): 34 s on 16 vCPUs (AMD EPYC).", "pydefect, finite-size charge corrections, 18 runs: 2 to 4 s each on 4 vCPUs, summing to 40 s.", "Its runs, timed or not, include those on the perfect crystal, and the semilocal search for the defect's structures."]}}